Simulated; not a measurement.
{"formula": "Ba3AgSb2O9", "space_group": "P-3m1", "property": "electric field gradients and quadrupole couplings", "method": {"name": "r²SCAN", "program": "dft", "known_error": "In our tests on 74 crystals, none a known magnet or with a U, 83 quadrupole couplings lay typically 10% from the measured ones, but small ones can be far off, and in four salts with nearly degenerate d orbitals Fe's Mössbauer splittings were mostly 1.6 to 3 times too large."}, "notes": ["The gradients are for atoms at rest. Vzz is the tensor's principal value of largest size. A coupling is the size of eQVzz/h, for the isotope's tabulated quadrupole moment Q (Stone, IAEA, INDC(NDS)-0833, 2021). A site's number counts its element's sites in the structure's order.", "Spin–orbit coupling is left out, which can move the gradients at and beside Sb. In our tests it moved some heavy elements' by next to nothing, and Bi's in Bi₂Se₃ by over half.", "The gradients are those of the magnetic state, whose order, uneven filling of the orbitals or slight distortion can give a site a gradient or an asymmetry that the structure's symmetry forbids. Where it makes a site's atoms differ, the largest is given. An NQR line leaves out the hyperfine field of that order, which would split it.", "The remaining notes are on the crystal's structure and ground state.", "Without a U, r²SCAN can turn an insulating oxide or halide with moments into a metal.", "r²SCAN can give a metal moments that are too large, or that the real one lacks, and can choose the wrong order."], "caution": "The crystal's structure or ground state is in some doubt; see the notes after the results.", "values": {"sites": {"Ag": {"Vzz_1e21_V_per_m2": -0.98, "asymmetry": 0.0}, "Ba1": {"Vzz_1e21_V_per_m2": -4.34, "asymmetry": 0.0, "isotope": "137Ba", "quadrupole_coupling_size_MHz": 24.8, "highest_NQR_line_MHz": 12.4}, "Ba2": {"Vzz_1e21_V_per_m2": 2.96, "asymmetry": 0.0, "isotope": "137Ba", "quadrupole_coupling_size_MHz": 16.9, "highest_NQR_line_MHz": 8.44}, "Sb": {"Vzz_1e21_V_per_m2": 4.58, "asymmetry": 0.0, "Vzz_axis": "along c", "isotope": "121Sb", "quadrupole_coupling_size_MHz": 60.2, "highest_NQR_line_MHz": 18.1}, "O1": {"Vzz_1e21_V_per_m2": 13.6, "asymmetry": 0.0, "isotope": "17O", "quadrupole_coupling_size_MHz": 8.44, "highest_NQR_line_MHz": 2.53}, "O2": {"Vzz_1e21_V_per_m2": 12.8, "asymmetry": 0.0, "isotope": "17O", "quadrupole_coupling_size_MHz": 7.93, "highest_NQR_line_MHz": 2.38}}}, "structure": {"cell": {"a": 5.859, "c": 7.264}, "sites": [["Ag", "1a", 0, 0, 0], ["Ba", "1b", 0, 0, 0.5], ["Ba", "2d", "1/3", "2/3", 0.1516], ["Sb", "2d", "1/3", "2/3", 0.6636], ["O", "3f", 0.5, 0, 0.5], ["O", "6i", 0.175, 0.825, 0.8147]], "relaxed_in": "r²SCAN", "starting_structure": "a calculated one from the Alexandria database"}, "ground_state": {"method": "r²SCAN", "program": "dft", "energy_above_hull_meV_per_atom": 24, "magnetic_order": "antiferromagnetic", "kind_of_order_is_decided_in_this_method": false}, "notes_on_the_results": {"notes": ["By Löwdin's projections, Sb's p orbital along the axis of Vzz holds 0.59 electrons, and the two across it 0.60 each on average. These counts move charge from anions to cations, so they compare only between sites with like neighbours, and to about 0.03 electron. In our tests an imbalance of under 0.2 electron followed the gradient poorly.", "At Ag, Ba1, Ba2, O1 and O2, a coarser mesh of k-points may change the gradient by up to a quarter, or by 0.04 × 10²¹ V/m² where it is small.", "The remaining notes are on the crystal's structure and ground state.", "The magnetic order is undecided, since the lowest states are too close to rank with confidence.", "The Ag ions lie on a symmetry axis and, by a rough count from the net moment, may have their d level partly filled, and no run started from a Jahn–Teller distortion that alternates from ion to ion. So r²SCAN could have missed a gap that needs such a distortion, or an order of the orbitals or charges."]}, "run_times": {"this_property": ["r²SCAN single point with electric field gradients, 2 runs (30 atoms, spin-polarised): 24 s (144 k-points) and 27 s (243 k-points) on 16 vCPUs (AMD EPYC).", "r²SCAN single point (30 atoms, 243 k-points, spin-polarised): 45 s on 16 vCPUs (AMD EPYC).", "Together these used 26 vCPU-minutes."]}}